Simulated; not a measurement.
{"film": "Ni2Si", "face": "δ-Ni₂Si(100)", "precursor": "Ni(Me-amd)2", "co_reactants": ["SiHCl3", "H2"], "abbreviations": {"HMe-amd": "N,N'-dimethylacetamidine, C4H10N2", "Me-amd": "N,N'-dimethylacetamidinate, C4H9N2"}, "about": "A calculated cycle of thermal atomic layer deposition (ALD), in growth on one face of the film itself, so it says nothing of nucleation on another material. Its values are calculated, and use a measurement only where they say so. The precursor and the process may never have been tried, and volatility wasn't calculated. * marks an adsorbed species, (g) a gas and (s) a solid. Formulas show which atoms are joined, and no multiple bonds.", "caveat": "In rev-vdW-DF2's tests of this slab with Cl, CO and an adatom, a finer k-mesh than the energies' moved an energy of adsorption by up to 0.007 eV (0.5%), a wider cell (where the site was the same) by 0.009 eV (0.7%), and more held layers by 0.07 eV (5.0%), where the percentages are of those energies' mean size. The film is taken to be this form of the crystal, though it may grow in another, or be amorphous.", "series": ["Thermal ALD on δ-Ni₂Si(100) with SiHCl3 and then H2, in which the metal's precursor changes", "Thermal ALD on δ-Ni₂Si(100) from Ni(Me-amd)2, in which the co-reactant changes", "Thermal ALD from Ni(Me-amd)2 and SiHCl3 and then H2, in which the film or its face changes"], "conditions": "Ni(Me-amd)2 at 10 Pa for 2 s, then SiHCl3 at 100 Pa for 10 s, then H2 at 100 Pa for 10 s, each followed by 5 s in vacuum.", "method": {"slab": "The slab was cut from the crystal at rev-vdW-DF2's lattice (a = 5.016, b = 3.715, c = 7.040 Å), and is 6.9 Å thick, with its lowest 44% of atoms held and Ni outermost. In rev-vdW-DF2 it had the lowest surface energy, by only 1 to 3%, of 57 endings of 9 low-index faces that aren't polar, each in its smallest cell, at chemical potentials midway between those of the film's equilibria with its two neighbouring solids.", "dft": "Plane-wave PAW DFT in our DFT code. Each adsorbed fragment and each step was calculated alone on a slab about 11 to 14 Å wide. Learned potentials proposed poses and paths, and rev-vdW-DF2 gave the structures and the adsorbates' harmonic vibrations. r²SCAN+rVV10, optB88-vdW and RPBE are single points on those. optB88-vdW is close kin to rev-vdW-DF2, so their agreement shows little. RPBE has no dispersion, and can leave a molecule unbound on those structures, which acts as a false barrier to its landing, so its kinetics means little for bulky precursors.", "network": "The steps were listed by rule: the loss of each ligand, the scissions of small fragments, chosen transfers of H and of ligands, and the ways to volatile products. A step outside that list may be faster. A metal complex or silane that any of our cycles doses is taken only in the pose in which it lands, even where a step makes it on the face. Some have a form that is lower by 0.2 to about 2 eV, so such a step can be far too slow. A larger ligand breaks down only by the one or two routes that a rough search with the learned potential PET-MAD found easiest, and takes H in one order. That choice matters: for one Ru precursor, adding other cycles' carbon fragments cut the growth 7 to 600 times, and the precursor's own deposition thousands of times.", "rates": "Harmonic transition-state theory, on the adsorbates' own modes less a saddle's lowest, with those under 50 cm⁻¹ raised to that, and ideal gases with their full entropy. There's no tunnelling, and equivalent paths count once. Diffusion and a molecule's landing in its adsorbed state are assumed to have no barrier. An atom joins or leaves a solid, with no barrier, as a bare adatom. On a flat face a lone one usually lies well above the solid, so the last ligand may leave more easily at a real step or island. A metal atom can also do so with one of the face's O, as at a kink, and in a further run with one halogen. Either can give etching, which may or may not be real. Where DFT's layers of a compound film's own elements, or of Al or Zn, gather into islands, atoms also pass straight between those and the solids, which can speed etching as well as growth, though a step's values are a lone adatom's. Other atoms first have to leave theirs.", "simulation": "Our own mean-field rate equations, with 15 sites a nm² and nothing fitted to measurements, ran from the clean face for up to 100 cycles. Residues can go on building up for thousands, so even a growth that isn't marked as still changing may later fall, or stop. By-products never return, one with a metal, Si or B but no C or H leaves no faster than its vapour pressure in that functional allows (where it isn't also a reactant, and the calculated solids and 100 Pa of O2 can make it up; RPBE's is often many powers of ten above the others', and can give false etching), and the face keeps its structure. In a cycle, residues stay on top and block the face, and a solid that their chemical potentials favour is only noted. The precursor was also run by itself, on the steps that all its cycles on this face share, and once more with its metal's carbides, nitrides, oxides and phosphides free to grow and one atomic layer of the film within reach. Any carbon of its own can also become graphite, with no barrier, in a third such run, and in no other. In those three its own O, and its N except on a nitride, are crowded as its other fragments are. No other solid has a surface of its own, so the model can miss the growth of an oxide that ends a real window. The cycles ended sooner only where they repeated exactly, or were very slow to integrate. Any others are marked as still changing if their deposit varied by over 5% plus 0.005 atoms a nm² in the last 30, unless they swing. A swing's mean can depend on the time steps. The metal and each calculated compound of the film's two elements can grow, with no barrier to nucleation or to mixing, though a bare metal atom reaches a compound only through its pure solid, and one atomic layer of the earlier film can react in each cycle, or in the whole of a reactant's run by itself. Many windows rest on that depth. Si or B that nothing takes up stays adsorbed, so its dose limits itself by assumption. Bare foreign adatoms that are under 1e-20 a site name no solid, unless the face also holds islands of them, or bare carbon chains.", "crowding": "A fragment's binding weakens as in DFT's layers of it, or of one with the same two or more atoms other than H, and steeply beyond the densest, which a small cell can make too sharp for a large ligand. Any other, and NH3, is raised by the layer's spreading pressure times its van der Waals footprint, and if it's volatile by at most its binding. Any attraction in DFT's layers is left out, unless single atoms gather into islands. A gas with a calculated vapour pressure counts as volatile above 1e-4 Pa, a sharp switch that can itself start or stop the growth. Only this cycle's own layers lend their curves, so another cycle on this face may crowd the same fragment differently. A molecule that may lie on top of the layer takes almost no room, so one that evaporates slowly can pile up past a layer. A metal complex's saddle is raised as its reactants are, and any other by the mean of its two sides. There are no hydrogen bonds between unlike species, so NH3 and H2O are hindered too much. In 5678 of our rev-vdW-DF2 calculations of a fragment or a saddle in a layer of another, made after this rule was chosen, the mean rise was 0.52 eV, and 0.80 eV by this rule, whose mean error was 0.50 eV (77% of the rises' mean size). 40% of those layers were of O, CO, Cl or F, and 75% on pure metals. A full layer can jam, since a step's products need their whole size in it, which can give a false lack of growth. Growth can be very sensitive to those sizes: making one residue 7% smaller cut one cycle's a hundredfold, and giving fragments that differ only in H their own sizes, in place of one, moved some onsets by over 200 K, in several functionals alike. The model also assumes that H crowds only H, that bare metal atoms crowd only each other, that a co-reactant's own O, N, halogen, Si, B, Al or Zn species crowd only each other (but for O beside a halide or oxide precursor), and that all the rest crowd each other. In DFT's layers those groups do crowd each other. The assumption stands in for a real layer's defects and for reactions on top of it, so the groups' amounts can add up to more than a real face holds. One further run has a single group. Where a layer was calculated in two cells, and its lone fragment binds more strongly in the wider one than in the narrower, that gain is left out, as is any smaller repulsion."}, "checks_against_measurements": ["This model missed our pass mark against published processes (70% of each outcome right, and temperatures within 50 K, better than guessing their median and 75% in order). So did an earlier version, whose cases guided its changes. It ran at its own doses, on flat faces, and is fitted to no case, but wasn't built blind to any. Growth counted, self-limited or not, at any temperature that the paper tried, unless one foreign solid stayed favoured. The figures are rev-vdW-DF2's. Its new cases are too few for a pass. Of 6 processes that grew the metal, it grew it in 3, but all of those are just old cases with one more dose. In 6 that grew an oxide or a nitride, it grew no metal, but nothing else either. For 7 precursors, its temperatures of decomposition were a mean 219 K from the published ones (42% of the absolute temperature; +162 K with its sign), or 120 K (23%; +40 K) if their carbon can become graphite, against 85 K for guessing their median. Many of the published ones are only upper bounds, and one is disputed. On the old cases, which are no test of the changes, it grew the metal in 19 of the 24 that did (RPBE in 4, and rev-vdW-DF2 in 2 if every adsorbate crowds every other), and wrongly in 3 of the 11 that didn't. It was off by 78 K (16%; +58 K) in 18 lowest reported temperatures of growth, against 47 K for guessing, and by 267 K (50%; +255 K) in 8 of decomposition, or 126 K (24%; +37 K) with graphite, against 86 K. Temperatures outside 50 to 650 °C count as those ends, and without graphite 9 of the 15 precursors didn't decompose below 650 °C. Most of the processes that grew the metal burn the ligands of Ru, Rh or Ir, and none confirms the model's growth from a chloride, or of a silicide or an aluminide.", "Against the tabulated enthalpies of 26 whole reactions of 12 precursors (halides, carbonyls and RuO₄), for each molecule of precursor, the mean absolute error was 1.57 eV (47% of the mean size) in rev-vdW-DF2, 1.59 (47%) in r²SCAN+rVV10, 1.94 (57%) in optB88-vdW and 1.76 (52%) in RPBE. Every one was too far uphill in every method, so the methods' spread doesn't show this error. VASP repeated three of them in all but RPBE, and was a further 0.05 to 0.36 eV uphill (2% to 13% of the error). In rev-vdW-DF2, 93 differences between them of over 0.3 eV (5.1 on average) were 15% off, and 95% had the right sign. So rev-vdW-DF2 missed our pass mark (0.5 eV and 15%). For 3 that burn two precursors' ligands, the mean absolute error was 5.53 eV (8.9% of the mean size) in rev-vdW-DF2, 4.46 (7.1%) in r²SCAN+rVV10, 5.67 (9.1%) in optB88-vdW and 4.88 (7.8%) in RPBE. So rev-vdW-DF2 missed our pass mark (the same).", "Against 15 barriers of small molecules on Ru, Rh, Ir and NiAl, derived from measurements (three are those of functionals that match molecular beams, one of them RPBE), the mean absolute error was 0.41 eV (46% of the mean size) in rev-vdW-DF2, 0.50 (55%) in r²SCAN+rVV10, 0.35 (39%) in optB88-vdW and 0.16 (18%) in RPBE. On average rev-vdW-DF2 put the 7 from the gas 0.56 eV (77%) too low, the 5 splittings on the surface 0.29 eV (31%) too low and the 3 recombinations 0.28 eV (22%) too high. In rev-vdW-DF2, 29 differences between them of over 0.2 eV (0.87 on average) were 58% off, and 86% had the right sign. So rev-vdW-DF2 missed our pass mark (0.2 eV and 25%, with differences under 50% off and 85% right in sign). RPBE met it. Trends between faces are barely tested. No measured case had a halogen, a precursor or a large ligand, or was on Mo or a silicide.", "Against 9 binding energies of H, O and small molecules on Ru, Rh and Ir, derived from measurements, the mean absolute error was 0.33 eV (29% of the mean size) in rev-vdW-DF2, 0.49 (43%) in r²SCAN+rVV10, 0.33 (29%) in optB88-vdW and 0.29 (25%) in RPBE. In rev-vdW-DF2, all of them were too strong. RPBE's error is mostly that of NH₃ and two alkanes, which it binds too weakly or not at all. In rev-vdW-DF2, 7 differences between them of over 0.2 eV (0.61 on average) were 25% off, and 100% had the right sign. So rev-vdW-DF2 missed our pass mark (0.2 eV and 25%, with differences under 50% off and 85% right in sign). Trends between faces are barely tested. No measured case had a halogen, a precursor or a large ligand, or was on Mo or a compound."], "this_network": {"fragments": 80, "steps": {"with a saddle": 117, "with no saddle on their lowest proposed path": 2, "with an estimated top": 1, "dropped, since a fragment of theirs falls apart by itself": 1}, "layers": 18}, "how_steps_are_given": "Each functional's list is the reaction energy and the barrier (electronic, in eV), and log10 of the rate constant per second at 200, 300 and 400 °C. All are for the bare face, and count from reactants that lie apart, so crowding changes them. A rate is the constant times each reactant's coverage, and a landing's is for one site at its dose's pressure. The bonds and the prefactor are rev-vdW-DF2's, and the prefactor goes with the electronic barrier at 300 °C. The lists of fastest steps rank only scissions, chosen transfers and desorption, and not additions or most other reverse steps, which may be faster.", "cycle": {"simulation": "rev-vdW-DF2's at 50 °C", "outcome": "unlimited growth, off the film's composition", "its last cycle's balance for each Ni atom, to two figures, without traces but with side reactions, which an endless supply of gas can make huge": "Ni(Me-amd)2(g) → Ni(s) + 2 CH3NC(CH3)NCH2(g) + 0.99 H2(g)", "doubt": "For its gases to leave at 50 °C, the model's crowding has to weaken their binding: CH3NC(CH3)NCH2's by at least 1.4 eV. On a real face they may stay, or react in another way.", "route": "One closed route along that cycle's net flows, for one unit of Ni. Others run beside it, so its net reaction needn't be the balance. On balance this route takes up no SiHCl3 and H2.", "net": {"reaction": "Ni(Me-amd)2(g) → Ni(s) + 2 CH3NC(CH3)NCH2(g) + H2(g)", "electronic energy, and free energy at 200, 300 and 400 °C with each gas at 1 bar, in eV": {"rev-vdW-DF2": [1.84, 0.12, -0.17, -0.46], "r²SCAN+rVV10": [2.14, 0.43, 0.13, -0.16], "optB88-vdW": [1.84, 0.13, -0.17, -0.46], "RPBE": [1.48, -0.24, -0.53, -0.83]}, "agreement": "The functionals disagree on the sign at 300 °C, where they differ by up to 0.66 eV, or 264% of its mean size.", "by_other_methods": {"about": "Enthalpy at 298 K, partly from measurement. The gases and the solid's free atoms are in each method, in Gaussians, with rev-vdW-DF2's vibrations. The atoms condense by their elements' measured enthalpies of sublimation (CRC Handbook, 2000), and a compound forms from its elements in rev-vdW-DF2. It has no spin–orbit coupling, whose lowering of a heavy atom would put deposition further downhill. No rate or simulation uses it. Against the tabulated enthalpies of 12 reductions of gaseous halides and oxides by H₂, the mean absolute error was 0.46 eV (20% of the mean size) in ωB97M-V, 0.55 (23%) in ωB97M(2) and 0.35 (15%) in CCSD(T). So ωB97M-V missed our pass mark (0.5 eV and 15%). On the 26 reactions by which the slabs' methods were checked, the mean absolute error was 0.72 eV (21% of the mean size) in ωB97M-V, 0.85 (25%) in ωB97M(2) and 0.32 (9.4%) in CCSD(T). On the 3 that burn ligands, the mean absolute error was 1.68 eV (2.7% of the mean size) in ωB97M-V, 1.68 (2.7%) in ωB97M(2) and 0.32 (2.1%) in CCSD(T) (on the 1 that gave a value). No scored case had Rh or Ir. The double hybrid ωB97M(2) can break down on Ni and Co complexes: it gives 4.0 eV for Ni(CO)4 → Ni + 4 CO, over twice CCSD(T)'s 1.9. No scored case had Co.", "enthalpy_at_25_°C_eV": {"CCSD(T)": 1.85, "ωB97M-V": 1.36, "ωB97M(2)": 2.3}}}, "doses": [{"dose": "Ni(Me-amd)2", "sum": "Ni(Me-amd)2(g) → Ni(s) + 2 CH3NC(CH3)NCH2(g) + H2(g)", "steps": [{"step": "Ni(Me-amd)2(g) → Ni(Me-amd)2*", "rev-vdW-DF2": [-4.35, 0.0, 3.7, 3.7, 3.7], "r²SCAN+rVV10": [-4.62, 0.0, 3.7, 3.7, 3.7], "optB88-vdW": [-4.39, 0.0, 3.7, 3.7, 3.7], "RPBE": [-1.92, 0.0, 3.7, 3.7, 3.7]}, {"step": "Ni(Me-amd)2* → Ni(Me-amd)* + Me-amd*", "note": "Its lowest proposed path had no saddle. Any further barrier is the height of a pose on that path over the lowest one.", "rev-vdW-DF2": [-0.32, 0.0, 13.0, 13.1, 13.0], "r²SCAN+rVV10": [-0.47, 0.0, 13.0, 13.1, 13.1], "optB88-vdW": [-0.27, 0.0, 13.0, 13.1, 13.1], "RPBE": [-0.55, 0.0, 13.0, 13.1, 13.1], "log10_prefactor": 13.1}, {"step": "Ni(Me-amd)* → Ni* + Me-amd*", "rev-vdW-DF2": [0.11, 0.4, 8.8, 9.5, 10.0], "r²SCAN+rVV10": [0.2, 0.48, 7.9, 8.8, 9.4], "optB88-vdW": [0.05, 0.36, 9.2, 9.8, 10.3], "RPBE": [0.02, 0.26, 10.3, 10.7, 11.1], "bonds_at_the_saddle": "Ni–N 2.76 Å", "log10_prefactor": 13.0}, {"step": "Me-amd* → CH3NC(CH3)NCH2* + H*", "times": "2", "rev-vdW-DF2": [0.19, 0.84, 5.5, 6.8, 7.8], "r²SCAN+rVV10": [0.16, 0.83, 5.7, 7.0, 7.9], "optB88-vdW": [0.27, 0.96, 4.3, 5.8, 6.9], "RPBE": [0.27, 0.94, 4.5, 6.0, 7.1], "bonds_at_the_saddle": "C–H 1.55 Å", "log10_prefactor": 14.2}, {"step": "CH3NC(CH3)NCH2* → CH3NC(CH3)NCH2(g)", "times": "2", "rev-vdW-DF2": [2.77, 2.77, -9.8, -4.9, -1.4], "r²SCAN+rVV10": [3.11, 3.11, -13.5, -7.9, -4.0], "optB88-vdW": [2.75, 2.75, -9.6, -4.7, -1.3], "RPBE": [1.47, 1.47, 4.0, 6.5, 8.3], "log10_prefactor": 19.4}, {"step": "2 H* → H2*", "rev-vdW-DF2": [-0.04, 0.4, 9.3, 10.1, 10.7], "r²SCAN+rVV10": [-0.05, 0.37, 9.7, 10.4, 10.9], "optB88-vdW": [-0.09, 0.4, 9.4, 10.2, 10.7], "RPBE": [-0.01, 0.47, 8.7, 9.6, 10.2], "bonds_at_the_saddle": "H–H 1.59 Å", "log10_prefactor": 13.7}, {"step": "H2* → H2(g)", "rev-vdW-DF2": [0.58, 0.58, 9.0, 9.9, 10.6], "r²SCAN+rVV10": [0.73, 0.73, 7.4, 8.6, 9.5], "optB88-vdW": [0.52, 0.52, 9.7, 10.5, 11.1], "RPBE": [0.37, 0.37, 11.2, 11.7, 12.1], "log10_prefactor": 15.0}, {"step": "Ni* → Ni(s)", "reaction_energy_eV": {"rev-vdW-DF2": -0.06, "r²SCAN+rVV10": -0.2, "optB88-vdW": -0.02, "RPBE": 0.08}}]}]}, "competing_reactions": {"fastest_steps_of_each_reactant_and_ligand": {"Ni(Me-amd)2*": [{"step": "Ni(Me-amd)2* → Ni(Me-amd)* + Me-amd*", "values": "as above"}, {"step": "Ni(Me-amd)2* → Ni(CH3NC(CH3)NCH2)(Me-amd)* + H*", "rev-vdW-DF2": [0.15, 0.77, 5.9, 7.1, 7.9], "r²SCAN+rVV10": [-0.01, 0.77, 5.9, 7.1, 8.0], "optB88-vdW": [0.25, 0.86, 4.9, 6.3, 7.3], "RPBE": [0.19, 0.98, 3.6, 5.2, 6.3], "bonds_at_the_saddle": "C–H 1.74 Å", "log10_prefactor": 13.9}, {"step": "Ni(Me-amd)2* + H* → Ni(Me-amd)* + HMe-amd*", "note": "Its top is the highest of several saddles.", "rev-vdW-DF2": [-0.4, 0.89, 4.0, 5.6, 6.8], "r²SCAN+rVV10": [-0.53, 0.89, 4.0, 5.6, 6.8], "optB88-vdW": [-0.36, 0.88, 4.1, 5.7, 6.8], "RPBE": [-0.63, 0.76, 5.4, 6.7, 7.7], "bonds_at_the_saddle": "Ni–N 1.96 Å, N–H 1.43 Å", "log10_prefactor": 13.5}, {"step": "Ni(Me-amd)2* → Ni(Me-amd)2(g)", "rev-vdW-DF2": [4.35, 4.35, -24.0, -16.1, -10.6], "r²SCAN+rVV10": [4.62, 4.62, -26.9, -18.5, -12.6], "optB88-vdW": [4.39, 4.39, -24.4, -16.4, -10.8], "RPBE": [1.92, 1.92, 2.0, 5.3, 7.7], "log10_prefactor": 22.2}], "SiHCl3*": [{"step": "SiHCl3* → SiCl3* + H*", "rev-vdW-DF2": [-0.25, 0.04, 12.9, 13.0, 13.0], "r²SCAN+rVV10": [-0.22, 0.06, 12.7, 12.8, 12.9], "optB88-vdW": [-0.24, 0.03, 13.0, 13.0, 13.0], "RPBE": [-0.23, 0.06, 12.6, 12.7, 12.8], "bonds_at_the_saddle": "Si–H 2.23 Å", "log10_prefactor": 13.3}, {"step": "SiHCl3* → SiHCl2* + Cl*", "rev-vdW-DF2": [-0.68, 0.26, 9.6, 10.1, 10.4], "r²SCAN+rVV10": [-0.83, 0.28, 9.4, 9.9, 10.3], "optB88-vdW": [-0.53, 0.28, 9.4, 9.9, 10.3], "RPBE": [-0.44, 0.3, 9.2, 9.7, 10.1], "bonds_at_the_saddle": "Si–Cl 2.37 Å", "log10_prefactor": 12.4}, {"step": "SiHCl3* → SiHCl3(g)", "rev-vdW-DF2": [1.57, 1.57, 0.3, 3.1, 5.0], "r²SCAN+rVV10": [1.81, 1.81, -2.3, 1.0, 3.2], "optB88-vdW": [1.52, 1.52, 0.9, 3.6, 5.4], "RPBE": [0.62, 0.62, 10.4, 11.4, 12.1], "log10_prefactor": 16.9}], "H2*": [{"step": "H2* → 2 H*", "rev-vdW-DF2": [0.04, 0.44, 9.3, 10.0, 10.5], "r²SCAN+rVV10": [0.05, 0.41, 9.6, 10.2, 10.7], "optB88-vdW": [0.09, 0.48, 8.9, 9.6, 10.2], "RPBE": [0.01, 0.48, 8.9, 9.7, 10.2], "bonds_at_the_saddle": "H–H 1.59 Å", "log10_prefactor": 13.9}, {"step": "H2* → H2(g)", "values": "as above"}], "Me-amd*": [{"step": "Me-amd* → CH3NC(CH3)NCH2* + H*", "values": "as above"}]}, "the_precursor_alone": {"about": "One dose and purge of the precursor on the clean face at 400 °C, in rev-vdW-DF2's simulation.", "gases_given_off_less_taken_up_per_nm2": {"H2(g)": 240000, "CH3NC(CH3)NCH2(g)": 210000, "Ni(Me-amd)2(g)": -130000, "HCN(g)": 110000, "C2H2(g)": 53000, "C2H4(g)": 2600, "HMe-amd(g)": 32}, "left_on_each_nm2": {"C2*": 3.9, "Ni*": 3.9}, "one_of_its_routes": "Ni(Me-amd)2(g) → Ni(s) + 2 CH3NC(CH3)NCH2(g) + H2(g)", "steps": [{"step": "Ni(Me-amd)2(g) → Ni(Me-amd)2*", "values": "as above"}, {"step": "Ni(Me-amd)2* → Ni(Me-amd)* + Me-amd*", "values": "as above"}, {"step": "Ni(Me-amd)* → Ni* + Me-amd*", "values": "as above"}, {"step": "Me-amd* → CH3NC(CH3)NCH2* + H*", "times": "2", "values": "as above"}, {"step": "CH3NC(CH3)NCH2* → CH3NC(CH3)NCH2(g)", "times": "2", "values": "as above"}, {"step": "2 H* → H2*", "values": "as above"}, {"step": "H2* → H2(g)", "values": "as above"}, {"step": "Ni* → Ni(s)", "values": "as above"}]}, "by_thermodynamics": {"about": "Each reactant's most favourable overall reaction by itself or with the film, whatever its rate, among the calculated solids and this network's gases, by rev-vdW-DF2's free energy at 300 °C.", "Ni(Me-amd)2": {"reaction": "15 Ni2Si(s) + Ni(Me-amd)2(g) → Ni31Si12(s) + Si3N4(s) + 7/2 C(s) + 9/2 CH4(g)", "electronic energy, and free energy at 200, 300 and 400 °C with each gas at 1 bar, in eV": {"rev-vdW-DF2": [-8.43, -10.27, -10.58, -10.87], "r²SCAN+rVV10": [-9.16, -11.0, -11.3, -11.6], "optB88-vdW": [-9.36, -11.19, -11.5, -11.8], "RPBE": [-7.14, -8.97, -9.28, -9.58]}, "agreement": "The functionals agree on the sign at 300 °C, where they differ by up to 2.22 eV, or 21% of its mean size."}, "SiHCl3": {"reaction": "1/4 Ni2Si(s) + SiHCl3(g) → 1/2 NiSi(s) + 3/4 SiCl4(g) + 1/2 H2(g)", "electronic energy, and free energy at 200, 300 and 400 °C with each gas at 1 bar, in eV": {"rev-vdW-DF2": [-0.1, -0.16, -0.17, -0.18], "r²SCAN+rVV10": [-0.08, -0.15, -0.16, -0.17], "optB88-vdW": [-0.07, -0.13, -0.14, -0.15], "RPBE": [0.0, -0.07, -0.07, -0.08]}, "agreement": "The functionals agree on the sign at 300 °C, where they differ by up to 0.10 eV, or 74% of its mean size."}, "H2": "none"}, "decomposition_in_the_gas": {"method": "Single points in Gaussian bases in our DFT code, on PBE0-D3(BJ) structures, for the single steps that a search with the learned potential OrbMol-v2 found likeliest. Saddles have transition-state theory's rates, and bonds that break without one a ceiling, from rejoining at every collision. The rates are for 10 Pa of the vapour in 100 Pa of N2, and are forward ones alone, so less is lost where the products rejoin. Surfaces, chains and routes of several steps aren't counted, and can be far faster. Against 5 measured rates of silanes' and aluminium alkyls' eliminations at high pressure, the rates were off by a mean factor of 18.1 in ωB97M-V, 19.8 in PBE0-D3(BJ) and 86.0 in r²SCAN-D4. As free-energy barriers, in ωB97M-V, 8 differences between them of over 0.2 eV (0.68 on average) were 29% off, and 100% had the right sign. So ωB97M-V missed our pass mark (tenfold, with differences under 50% off and 85% right in sign). No transition metal's rate was checked, nor the slowing at low pressure. These rates aren't in the simulation.", "Ni(Me-amd)2": {"fastest_at_400_°C": "Ni(Me-amd)2 → NiH(Me-amd) + CH3NC(CH3)NCH2", "doubts": ["Some of these results are doubtful; see the notes after them."], "log10 of a ceiling on the calculated channels' forward rate per second at 200, 300 and 400 °C": {"ωB97M-V": [-7.4, -2.3, 1.3], "PBE0-D3(BJ)": [-8.8, -3.4, 0.4], "r²SCAN-D4": [-7.5, -3.5, -0.3], "ωB97M(2)": [-10.5, -4.7, -1.8], "CCSD(T)": [-9.3, -5.1, -1.8]}, "notes_on_the_results": {"doubts": ["The fastest channel, Ni(Me-amd)2 → NiH(Me-amd) + CH3NC(CH3)NCH2, needs a change of spin, so its real rate may be lower by many powers of ten.", "ωB97M-V's energy of Ni(Me-amd)2 → NiH(Me-amd) + CH3NC(CH3)NCH2 is 43 kJ/mol below CCSD(T)'s 326 (both electronic), so the main value is unsure.", "The energy of Ni(Me-amd)2 → NiH(Me-amd) + CH3NC(CH3)NCH2 by ωB97M(2) lies 43 kJ/mol outside the other functionals' 283 to 305 (all electronic). Either side may be wrong."]}}, "SiHCl3": {"fastest_at_400_°C": "SiHCl3 → SiCl2 + HCl", "log10 of the calculated channels' forward rate per second at 200, 300 and 400 °C": {"ωB97M-V": [-18.0, -12.5, -8.6], "PBE0-D3(BJ)": [-16.2, -11.0, -7.4], "r²SCAN-D4": [-15.6, -10.5, -7.0], "ωB97M(2)": [-18.8, -13.1, -9.2], "CCSD(T)": [-18.4, -12.8, -8.9]}}, "H2": {"fastest_at_400_°C": "H2 → 2 H", "log10 of a ceiling on the calculated channels' forward rate per second at 200, 300 and 400 °C": {"ωB97M-V": [-39.8, -31.6, -25.8], "PBE0-D3(BJ)": [-38.0, -30.1, -24.5], "r²SCAN-D4": [-39.4, -31.3, -25.6], "ωB97M(2)": [-39.8, -31.6, -25.8], "CCSD(T)": [-40.2, -31.9, -26.1]}}}}, "simulated_growth": {"about": "Simulated every 25 °C. Growth is the metal's atoms a nm² in the last cycle, and counts from 0.15. It's unlimited, as in chemical vapour deposition, if it's over 30 or if a dose of the precursor by itself still deposits over a quarter as much after 200 to 1,900 s of it, on the shared steps, which lack any traps or routes that this cycle's add. That deposit may then still be changing, by tenfold or more. What one reactant deposits otherwise is named at about that share, and etching is a net loss of the metal. Such rates assume an endless supply of gas. Self-limited growth needn't be saturated, since the cycle may clear the residues that stop a reactant by itself. A window is where growth is self-limited, the metal's share of the deposit is within 9 at.% of the film's, the precursor doesn't go on depositing with its residues, and no foreign solid is named. One is named only if it's favoured at the end of every dose (in unlimited growth, of the precursor's), among the elements and the incomplete set of compounds, nearly all binary, that were calculated. The face also has to hold over one atom a nm² of each of its foreign elements, even if only in whole ligands, so a solid may be favoured within a window too. Of several, the one that gains most for each of its atoms is named, though another may be more stable. All four functionals put every checked deposition from a halide, a carbonyl or RuO4 too far uphill, by about half of its enthalpy's mean size, so a lack of growth, or etching, may be false even where they agree.", "doubt": "Any metal from the precursor by itself grows at this compound face's rates, though it would soon cover the face, so such growth may be false. As the precursor lands, a ligand already lets go of much of its hold on the metal, so its binding includes that, and its first barriers aren't those of the whole molecule. Whether a search finds such a form is partly chance, and can make similar precursors' binding differ by over 2 eV. The precursor's carbon has no sink in the model's main runs, so any that stays shuts the face, and limits the growth by assumption. A lack of deposition by the precursor alone, or a window's upper end, is therefore no sign that it's stable. In the other limit, if its carbon can also become graphite with no barrier, which may be too easy, the precursor alone first goes on depositing at 50 °C in rev-vdW-DF2. Only bare C atoms and chains become graphite, so any other fragments can jam the face, and delay that by over 100 K. NiCl2 leaves as fast as its vapour pressure in the model allows at 350 to 600 °C in r²SCAN+rVV10. That rate is an upper bound, and the pressure can be several powers of ten off, so any etching, onset or end of growth there is unsure.", "rev-vdW-DF2": {"outcomes": {"50 to 75 °C": "unlimited growth, off the film's composition", "100 to 175 °C": "unlimited growth, off the film's composition, with solid Si3N4 favoured", "200 to 600 °C": "unlimited growth, off the film's composition, with solid C favoured", "625 to 650 °C": "unlimited growth, with solid C favoured"}, "°C": [100, 150, 200, 250, 300, 350, 400], "Ni in a cycle": [1300, 38000, 160000, 150000, 140000, 140000, 130000], "Si in a cycle": [0.1, 0.82, 1.5, 4.7, 15, 52, 170], "Ni from the precursor alone, with no sink for its carbon": [930, 21000, 160000, 150000, 140000, 140000, 130000], "Ni from the precursor alone, if its residues can form solids, and its carbon graphite, with no barrier": [930, 38000, 160000, 150000, 140000, 140000, 130000], "C left in broken ligands by its first dose": [17, 12, 8.3, 8.5, 8.1, 7.8, 7.8]}, "r²SCAN+rVV10": {"outcomes": {"50 to 100 °C": "unlimited growth, off the film's composition", "125 to 200 °C": "unlimited growth, off the film's composition, with solid Si3N4 favoured", "225 to 550 °C": "unlimited growth, off the film's composition, with solid C favoured", "575 to 650 °C": "unlimited growth, with solid C favoured"}, "°C": [100, 150, 200, 250, 300, 350, 400], "Ni in a cycle": [31, 1300, 15000, 86000, 130000, 130000, 130000], "Si in a cycle": [0.091, 0.84, 1.9, 6.3, 25, 100, 340], "Ni from the precursor alone, with no sink for its carbon": [56, 170, 15000, 86000, 130000, 130000, 130000], "Ni from the precursor alone, if its residues can form solids, and its carbon graphite, with no barrier": [56, 280, 15000, 86000, 130000, 130000, 130000], "C left in broken ligands by its first dose": [16, 12, 8.1, 8.1, 8.8, 8.9, 8.5]}, "optB88-vdW": {"outcomes": {"50 to 100 °C": "unlimited growth, off the film's composition", "125 to 150 °C": "unlimited growth, off the film's composition, with solid Si3N4 favoured", "175 to 600 °C": "unlimited growth, off the film's composition, with solid C favoured", "625 to 650 °C": "unlimited growth, with solid C favoured"}, "°C": [100, 150, 200, 250, 300, 350, 400], "Ni in a cycle": [500, 8400, 76000, 150000, 140000, 140000, 130000], "Si in a cycle": [0.03, 0.36, 1.2, 3.0, 7.0, 21, 98], "Ni from the precursor alone, with no sink for its carbon": [500, 8400, 76000, 150000, 140000, 140000, 130000], "Ni from the precursor alone, if its residues can form solids, and its carbon graphite, with no barrier": [500, 8400, 76000, 150000, 140000, 140000, 130000], "C left in broken ligands by its first dose": [18, 11, 5.0, 5.0, 4.6, 4.5, 4.6]}, "RPBE": {"outcomes": {"50 to 225 °C": "unlimited growth, off the film's composition", "250 to 275 °C": "unlimited growth, off the film's composition, with solid C favoured", "300 to 600 °C": "unlimited growth, off the film's composition", "625 to 650 °C": "unlimited growth"}, "°C": [100, 150, 200, 250, 300, 350, 400], "Ni in a cycle": [1900, 28000, 160000, 150000, 140000, 140000, 130000], "Si in a cycle": [0.17, 0.89, 2.2, 6.6, 57, 420, 1600], "Ni from the precursor alone, with no sink for its carbon": [1900, 28000, 160000, 150000, 140000, 140000, 130000], "Ni from the precursor alone, if its residues can form solids, and its carbon graphite, with no barrier": [1900, 28000, 160000, 150000, 140000, 140000, 130000], "C left in broken ligands by its first dose": [0.17, 0, 0, 0, 0, 0, 0]}, "rev-vdW-DF2, if every adsorbate crowds every other": {"50 to 100 °C": "no growth of Ni2Si", "125 to 250 °C": "unlimited growth, off the film's composition", "275 to 650 °C": "unlimited growth, off the film's composition, with solid C favoured"}, "rev-vdW-DF2, if a metal atom can join or leave the film with one halogen, as at a kink": {"50 to 75 °C": "unlimited growth, off the film's composition", "100 to 175 °C": "unlimited growth, off the film's composition, with solid Si3N4 favoured", "200 to 600 °C": "unlimited growth, off the film's composition, with solid C favoured", "625 to 650 °C": "unlimited growth, with solid C favoured"}}, "one_simulated_cycle": {"about": "Cycle 100 of rev-vdW-DF2's simulation at 50 °C, on each nm². Only the largest amounts are given.", "doses": [{"dose": "Ni(Me-amd)2", "gases_given_off_less_taken_up": {"CH3NC(CH3)NCH2(g)": 160, "Ni(Me-amd)2(g)": -82, "H2(g)": 82, "HMe-amd(g)": 0.018}, "left_after_its_purge": {"CH3NC(CH3)NCH2*": 3.9, "NiCl2*": 3.7, "Ni*": 2.0, "CH3CNC*": 0.17}, "change_in_solids": {"Ni(s)": 82}}, {"dose": "SiHCl3", "gases_given_off_less_taken_up": {"H2(g)": 0.11, "CH3NC(CH3)NCH2(g)": 0.033, "SiHCl3(g)": -0.0052}, "left_after_its_purge": {"CH3NC(CH3)NCH2*": 3.8, "NiCl2*": 3.7, "Ni*": 2.0, "CH3CNC*": 0.17, "CH2NC(CH3)NC*": 0.091}, "change_in_solids": {}}, {"dose": "H2", "gases_given_off_less_taken_up": {"H2(g)": -1.2, "HMe-amd(g)": 1.1, "HCl(g)": 0.015}, "left_after_its_purge": {"NiCl2*": 3.7, "CH3NC(CH3)NCH2*": 2.8, "Ni*": 2.0, "CH3CNC*": 0.17}, "change_in_solids": {}}]}, "simulated_window_up_to_400_°C": {"rev-vdW-DF2": "none", "r²SCAN+rVV10": "none", "optB88-vdW": "none", "RPBE": "none", "agreement": "No functional has one.", "rev-vdW-DF2, if every adsorbate crowds every other": "none", "rev-vdW-DF2, if a metal atom can join or leave the film with one halogen, as at a kink": "none"}}